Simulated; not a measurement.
{"formula": "Cs2AgInCl6", "space_group": "Fm-3m", "property": "an insulator's quasiparticle gap, with spin–orbit coupling", "method": {"name": "G₀W₀ with spin–orbit coupling, starting from the crystal as relaxed in r²SCAN+rVV10", "program": "dft", "run_in": "G₀W₀ with spin–orbit coupling", "as_run": ["G₀W₀ from r²SCAN, by the DFT code, on the structure that r²SCAN+rVV10 relaxed in the DFT code, with the screening's full dependence on frequency and without phonons. Each band edge is then moved as spin–orbit coupling moves it in r²SCAN."], "by_quantity": ["band gap, least direct gap: G₀W₀ from r²SCAN, plus r²SCAN's shift by spin–orbit coupling"], "in_general": "One step of many-body perturbation theory corrects the band edges, usually r²SCAN's. With elements beyond Ni, each then moves as spin–orbit coupling moves it in r²SCAN. Excitons and phonons are left out. On 23 heavy-atom crystals it missed measured gaps by 0.2 eV on average and 0.9 at worst, mostly too wide. Beyond those, CsF's was 0.8 too narrow. Those tests extrapolated the basis, where this calculation takes the DFT code's correction for it, and their errors needn't hold where compact d or f levels form a band edge. The DFT code calculates the quasiparticle levels, and r²SCAN's with and without the coupling. Our own scripts extrapolate the first in k-points, apply the DFT code's correction for the incomplete basis, interpolate them onto the crystal's denser bands, and add the coupling's effect.", "caveats": ["No parameter was fitted to measurement, but r²SCAN is G₀W₀'s usual start here because it came nearest to measured gaps in tests, which may have included this crystal."]}, "notes": ["G₀W₀ from r²SCAN, by the DFT code, on the structure that r²SCAN+rVV10 relaxed in the DFT code, with the screening's full dependence on frequency and without phonons. Each band edge is then moved as spin–orbit coupling moves it in r²SCAN."], "caution": "Some of these results are doubtful; see the notes after them.", "structure": {"cell": {"a": 10.423}, "sites": [["Cs", "8c", 0.25, 0.25, 0.25], ["Ag", "4a", 0, 0, 0], ["In", "4b", 0.5, 0.5, 0.5], ["Cl", "24e", 0.2576, 0, 0]], "relaxed_in": "r²SCAN+rVV10", "starting_structure": "a measured one from the Crystallography Open Database"}, "values": {"band_gap_by_G₀W₀_plus_r²SCAN's_shift_by_spin–orbit_coupling_in_eV": 3.35, "least_direct_gap_by_G₀W₀_plus_r²SCAN's_shift_by_spin–orbit_coupling_in_eV": 3.35, "excess_of_the_least_direct_gap_over_the_band_gap_by_G₀W₀_plus_r²SCAN's_shift_by_spin–orbit_coupling_in_eV": 0}, "notes_on_the_results": {"notes": ["Band gap in G₀W₀, with spin–orbit coupling: 3.35 eV, direct, at Γ. Other k-points, in another valley or along a flat band, lie so near an edge in energy that whether the gap is direct is too close to tell. Taken at face value, the valence band is 0.01 eV lower at X than at Γ. Without the coupling the band gap is 3.36 eV. The steps and the error that follow are of that gap.", "In r²SCAN without rVV10, G₀W₀'s two edge states lie 1.56 eV apart. With bare exact exchange in place of r²SCAN's exchange and correlation they would lie 9.9 eV apart, so screening takes back 6.5 eV. The quasiparticles' weights Z are 0.77 at the top and 0.82 at the bottom.", "Convergence: 16 k-points, with the screening and the empty bands cut off at 100 eV, give an unconverged 2.86 eV between the final edge states. Extrapolating the mesh, from 8 and 16 points, changes that by −0.02 eV. The DFT code's own correction for the incomplete basis, taken from two further runs on that finer mesh, one without it and one with it and with the program's own choice of bands and screening cutoff, changes those states' separation by +0.53 eV. The numerical error is about ±0.25 eV, mostly from the basis. That error's share from the basis isn't measured for this crystal, but is taken as 40% of the correction, and at least 0.25 eV.", "G₀W₀ more than doubles r²SCAN's gap, so it depends more than usual on that start. In our tests on 14 such crystals (with an extrapolated basis), a start from HSE06 gave 0.1 to 1.3 eV more, with a median of 0.45. The compact d levels of Ag converge very slowly with the basis in GW, so where they form a band edge, the gap rests on the DFT code's correction for that basis, and may be off by a few tenths of an eV."], "on_the_method": {"caveats": ["The compact d levels of Ag converge very slowly with the basis in GW, so where they form a band edge, the gap rests on the DFT code's correction for that basis, and may be off by a few tenths of an eV.", "The numerical error is about ±0.25 eV, mostly from the basis. That error's share from the basis isn't measured for this crystal, but is taken as 40% of the correction, and at least 0.25 eV.", "G₀W₀ more than doubles r²SCAN's gap, so it depends more than usual on that start. In our tests on 14 such crystals (with an extrapolated basis), a start from HSE06 gave 0.1 to 1.3 eV more, with a median of 0.45."], "uncertainty_of_the_calculation": {"band gap": "0.25 eV"}}}, "run_times": {"this_calculation": ["G₀W₀@r²SCAN quasiparticle energies with their ground state, 2 runs (10 atoms, 689 bands, 100 eV screening cutoff): 14 s (2×2×2 k-mesh) and 15 s (16 k-points) on 4 vCPUs (Intel Xeon).", "G₀W₀@r²SCAN quasiparticle energies without the basis correction, with their ground state (10 atoms, 16 k-points, 689 bands, 100 eV screening cutoff): 21 s on 4 vCPUs (AMD EPYC).", "G₀W₀@r²SCAN quasiparticle energies with the basis correction, with their ground state (10 atoms, 16 k-points, 384 bands, 101 eV screening cutoff): 19 s on 4 vCPUs (AMD EPYC).", "r²SCAN+rVV10 single point with band energies (10 atoms, 3×3×3 k-mesh, bands at 1 k-point): 13 s on 4 vCPUs (AMD EPYC).", "r²SCAN single point, 2 runs (10 atoms): 6 s (3×3×3 k-mesh) and 8 s (5×5×5 k-mesh) on 4 vCPUs (Intel Xeon).", "r²SCAN single point with band energies, 2 runs (10 atoms, 3×3×3 k-mesh): 5 s (bands at 2 k-points) and 8 s (bands at 20 k-points) on 4 vCPUs.", "r²SCAN+SOC single point with band energies (10 atoms, 3×3×3 k-mesh, with a search for the band edges over many further k-points): 10 s on 16 vCPUs (Intel Xeon).", "Together these used 9.9 vCPU-minutes."]}}